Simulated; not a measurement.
{"formula": "KTl2PuF6", "space_group": "P-1", "property": "electric field gradients and quadrupole couplings", "method": {"name": "r²SCAN+U (U = 1 eV on Pu)", "program": "dft", "known_error": "In our tests on 74 crystals, none a known magnet or with a U, 83 quadrupole couplings lay typically 10% from the measured ones, but small ones can be far off, and in four salts with nearly degenerate d orbitals Fe's Mössbauer splittings were mostly 1.6 to 3 times too large."}, "notes": ["The gradients are for atoms at rest. Vzz is the tensor's principal value of largest size. A coupling is the size of eQVzz/h, for the isotope's tabulated quadrupole moment Q (Stone, IAEA, INDC(NDS)-0833, 2021). A site's number counts its element's sites in the structure's order.", "Spin–orbit coupling is left out, which can move the gradients at and beside Tl and Pu. In our tests it moved some heavy elements' by next to nothing, and Bi's in Bi₂Se₃ by over half.", "We haven't compared a gradient at Tl with measurement, so the known error doesn't cover it.", "The gradients are those of the magnetic state, whose order, uneven filling of the orbitals or slight distortion can give a site a gradient or an asymmetry that the structure's symmetry forbids. Where it makes a site's atoms differ, the largest is given. An NQR line leaves out the hyperfine field of that order, which would split it.", "The remaining notes are on the crystal's structure and ground state.", "The ground state's two gaps alone don't show whether spin–orbit coupling has inverted the bands.", "With spin–orbit coupling a gap in r²SCAN+U is usually too narrow, unless the bands are inverted, so it needn't be nearer the real one than the gap without.", "r²SCAN+U can choose the wrong magnetic order, or give one to a crystal that really has none."], "caution": "Some of these results are doubtful; see the notes after them.", "structure": {"cell": {"a": 6.452, "b": 6.582, "c": 6.627, "alpha": 61.99, "beta": 61.13, "gamma": 61.38}, "sites": [["K", "1a", 0, 0, 0], ["Tl", "2i", 0.2625, 0.2763, 0.2162], ["Pu", "1h", 0.5, 0.5, 0.5], ["F", "2i", 0.1834, 0.3538, 0.804], ["F", "2i", 0.2921, 0.8317, 0.6284], ["F", "2i", 0.3394, 0.6566, 0.1898]], "relaxed_in": "r²SCAN+U (U = 1 eV on Pu)", "starting_structure": "a calculated one from the Alexandria database"}, "values": {"sites": {"K": {"Vzz_1e21_V_per_m2": -1.41, "asymmetry": 0.81, "Vzz_axis": "at 40° to its shortest bond (to F)", "isotope": "39K", "quadrupole_coupling_size_MHz": 2.06, "highest_NQR_line_MHz": 1.14}, "Tl": {"Vzz_1e21_V_per_m2": 4.55, "asymmetry": 0.81}, "Pu": {"Vzz_1e21_V_per_m2": null}, "F1": {"Vzz_1e21_V_per_m2": -1.38, "asymmetry": 0.24}, "F2": {"Vzz_1e21_V_per_m2": 1.22, "asymmetry": 0.64}, "F3": {"Vzz_1e21_V_per_m2": -1.07, "asymmetry": 0.91}}}, "ground_state": {"method": "r²SCAN+U", "program": "dft", "energy_above_hull_meV_per_atom": 75, "magnetic_order": "ferromagnetic", "kind_of_order_is_decided_in_this_method": false}, "notes_on_the_results": {"notes": ["In 10²¹ V/m², Vzz comes out as +25.8 (asymmetry 0.76) at Pu. That isn't given as a value, since the f shell may be partly filled, and this calculation can't be relied on for which of its orbitals are filled.", "Where the asymmetry is near 1, Vzz's sign and axis say little.", "The remaining notes are on the crystal's structure and ground state.", "The crystal's relaxation began in space group C2/m with 10 atoms in the primitive cell, and didn't keep that symmetry.", "The ground state's moments on plutonium are the spins alone, without the orbital moments that spin–orbit coupling brings. The real moments on plutonium, and their order, may be quite different, or they may vanish.", "The magnetic order is undecided, since the lowest states are too close to rank with confidence.", "The gap depends on the order: in r²SCAN+U and on the same k-points, another state, with opposed spins and no net moment, has a gap that is 0.05 eV wider.", "The electrons with a U may settle in several states, and this is the lowest that a search found in this cell. An order of f orbitals can distort a crystal far more here than it really does."]}, "run_times": {"this_property": ["r²SCAN+U single point with electric field gradients (10 atoms, 6×6×6 k-mesh, spin-polarised): 55 s on 16 vCPUs (Intel Xeon)."]}}